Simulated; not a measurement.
{"formula": "Ni4Rh", "space_group": "I4/mmm", "property": "plasma frequency and Fermi velocity", "method": {"name": "r²SCAN", "program": "The DFT code and BoltzTraP2 26.3.1", "known_error": "In our tests on 28 metals, its plasma frequencies missed the measured ones by 13% in the median and were mostly too high, most of all in the magnets Fe and FeSn, at 1.7 and 2.6 times the measured."}, "notes": ["BoltzTraP2 interpolated the bands from 872 irreducible k-points. The sums over the Fermi surface are at 300 K, without spin–orbit coupling. The plasma frequency is Drude's, unscreened. All electrons are taken to have one mean free path λ, which isn't calculated. Correlations that make electrons heavier are left out.", "These are the figures of the magnetic order that is given, and can change much with that order.", "The remaining notes are on the crystal's structure and ground state.", "r²SCAN can give a metal moments that are too large, or that the real one lacks, and can choose the wrong order."], "caution": "The crystal's structure or ground state is in some doubt; see the notes after the results.", "structure": {"cell": {"a": 2.545, "c": 17.491}, "sites": [["Ni", "4e", 0, 0, 0.2025], ["Ni", "4e", 0, 0, 0.394], ["Rh", "2a", 0, 0, 0]], "relaxed_in": "r²SCAN", "starting_structure": "a calculated one from the Alexandria database"}, "values": {"plasma_frequency_eV": 6.82, "rms_fermi_velocity_1e5_m_per_s": 4.31, "resistivity_times_mean_free_path_1e-16_ohm_m2": 5.46, "lowest_plasma_frequency_eV": 6.18, "highest_plasma_frequency_eV": 7.11, "resistivity_times_mean_free_path_along_best_axis_1e-16_ohm_m2": 4.83, "resistivity_times_mean_free_path_along_worst_axis_1e-16_ohm_m2": 7.39, "spin_polarisation_of_current_percent": 21}, "ground_state": {"method": "r²SCAN", "program": "dft", "energy_above_hull_meV_per_atom": 30, "magnetic_order": "ferromagnetic"}, "notes_on_the_results": {"notes": ["The plasma frequency is 7.11 eV in the ab plane and 6.18 along c, with a root mean square of 6.82.", "The resistivity times λ is 4.83 × 10⁻¹⁶ Ω m² in the ab plane and 7.39 along c, with a harmonic mean of 5.46.", "The mean plasma frequency is 5.30 eV for the majority spin and 4.29 eV for the minority spin, which add in squares. In these sums the two spins have 0.17 and 0.92 states per eV and atom, with root-mean-square velocities of 8.53 and 2.95 × 10⁵ m/s. With one relaxation time, the current's spin polarisation is 21%, in favour of the majority spin.", "The remaining notes are on the crystal's structure and ground state.", "The crystal lies 30 meV per atom above another structure of this formula, one from Alexandria in space group I4/m.", "The ground state leaves out spin–orbit coupling, which is strong on Rh, and can change or remove the moments, and with them the order and any gap."]}, "run_times": {"this_property": ["r²SCAN single point with band energies (5 atoms, 1,600 k-points, bands at 132 k-points, spin-polarised): 40 s on 4 vCPUs (Intel Xeon).", "r²SCAN single point with band energies, 5 runs (5 atoms, 1,600 k-points, spin-polarised): from 7 s (bands at 436 k-points) to 15 s (bands at 335 k-points) on 16 vCPUs, summing to 50 s.", "BoltzTraP2, band interpolation and Boltzmann transport, 3 runs (5 atoms, 18 bands): from 38 s (335 irreducible k-points) to 39 s (872 irreducible k-points) on 4 vCPUs (Intel Xeon), summing to 1.9 min.", "Together these used 24 vCPU-minutes."]}}